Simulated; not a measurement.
{"formula": "Cu2HgSiTe3Se", "space_group": "Cm", "property": "point defect", "of": {"defect": "La on Hg's site"}, "method": {"name": "HSE06 supercell at one k-point, with the atoms held where r²SCAN+rVV10 left them after a search in PBEsol, and corrected for its size", "program": "VASP 6.6.1, with our DFT code for the band gap and the permittivities, and pydefect 0.10.1 for the correction", "known_error": "Twenty donors' levels were 0.13 eV from measured ones on average, but the eight deeper than 0.1 eV were 0.3 off and the worst 1.2."}, "notes": ["Charges from +1 to −1 were calculated, in a supercell of 48 atoms whose images lie 11.1 Å apart. There, at one mean-value k-point, away from Γ, VASP relaxed eleven defect structures with PBEsol, and then, with r²SCAN+rVV10, the best at each charge that the defect held. A relaxation stops, often at its first step in the second functional, once it is predicted to gain under 4 meV more in the first or 8 meV in the second, and that gain is counted. One that runs out of steps may have up to 50 meV left. The size correction (after Kumagai and Oba) uses a static permittivity of 12.6 to 16.6 by axis, from our DFT code's perturbation theory with r²SCAN. That functional gives this crystal a direct gap of only 0.27 eV, so the permittivity is a rough one, from a coarse k-mesh that avoids the points of high symmetry.", "VASP then ran HSE06 on two of the defect's structures and on the perfect cell, with the atoms held. Those are the states that were stable in r²SCAN or might become so, with any other spin that lay lowest in PBEsol but that neither of the two could hold, and the hybrid hasn't tested any other charge. The valence-band top is the perfect cell's highest level, moved by r²SCAN's step from its k-point to the true top, and the gap of 0.7 eV is HSE06's by our DFT code. Spin–orbit coupling is left out, and may narrow that gap by up to a few tenths of an eV.", "A shallow level's depth isn't the hybrid's own, since the model takes its mass and permittivity from the study in r²SCAN.", "The remaining notes are on the crystal's structure and ground state.", "r²SCAN+rVV10 puts Cu's and Ag's filled d levels too high, so such a compound's gap is typically 0.6 to 1.1 eV too narrow, and can close.", "With spin–orbit coupling a gap in r²SCAN+rVV10 is usually too narrow, so it needn't be nearer the real one than the gap without."], "caution": "Some of these results are doubtful; see the notes after them.", "values": {"host_band_gap_eV": 0.7, "stable_charges": [1, 0], "transition_levels": [{"charges": "+1/0", "above_valence_band_eV": 0.7, "below_conduction_band_eV": 0.0, "kind": "shallow donor"}]}, "structure": {"cell": {"a": 8.51, "b": 8.543, "c": 7.121, "beta": 126.05}, "sites": [["Cu", "4b", 0, 0.2365, 0], ["Hg", "2a", 0.5011, 0, 0.4891], ["Si", "2a", 0.0069, 0, 0.4757], ["Te", "2a", 0.6368, 0, 0.2091], ["Te", "4b", 0.1328, 0.2275, 0.7585], ["Se", "2a", 0.0989, 0, 0.2275]], "relaxed_in": "r²SCAN+rVV10", "starting_structure": "a calculated one from the Open Quantum Materials Database"}, "ground_state": {"method": "r²SCAN+rVV10", "program": "our DFT code", "energy_above_hull_meV_per_atom": 23, "magnetic_order": "none"}, "notes_on_the_results": {"notes": ["As the Fermi level rises through the gap, the defect's charge goes from +1 to 0. (+1/0) is shallow: no deeper state of its electron was found, and a hydrogen-like model with a calculated band mass of 0.16 free-electron masses binds it by under 0.01 eV. No negative state was found to be stable in the gap.", "Counting from the valence-band top, the study from r²SCAN+rVV10's energies, in the same gap, has (+1/0) shallow, under 0.01 eV from the conduction-band bottom by a hydrogen-like model.", "At a charge of +1, it has 1 Se at 2.83 Å, 5 Te at 3.05 to 3.56 Å and 2 Cu at 3.37 to 3.40 Å, where Hg had 1 Se at 2.77 Å and 3 Te at 2.80 to 2.83 Å, and lies 1.2 Å off the site.", "In HSE06 some of the charge is in a band at a charge of 0, so that state is left out.", "Where La has a partly filled d or f shell, its levels are less sure, since its structures and spins come from semilocal functionals, and a hybrid too can misplace such a shell. At a charge of −1 the extra electrons spread widely from each of the search's usual starting structures that settled in PBEsol, whose conduction band lies too low. So four distorted starting structures were relaxed again at a k-point where that band lies 0.39 eV higher. The lowest structure that kept those electrons localised gave no such state back at the usual k-point, with its atoms held. A DX centre isn't ruled out.", "These further numbers aren't settled. A state at a charge of 0 isn't counted, since some of the charge is in a band. If it is counted, then by HSE06's own states, at +1 and 0, (+1/0) lies 0.52 eV inside the conduction band. The energy of so spread an electron depends on the cell. At its one k-point, the perfect crystal's lowest empty level lies 0.88 eV above the conduction-band bottom, and the electron gains up to 0.10 eV by exchange with itself.", "With so narrow a gap in r²SCAN the bands are far from parabolic, so the band mass is rough, and so is a shallow level's depth. Only the nearest neighbours are listed, so longer bonds may be left out."]}, "run_times": {"this_property": ["Our DFT code, r²SCAN single point, 2 runs (8 atoms): 12 s (48 k-points) and 28 s (200 k-points) on 4 vCPUs (AMD EPYC).", "Our DFT code, r²SCAN single point with band energies (8 atoms, 5×5×5 k-mesh, bands at 172 k-points): 15 s on 16 vCPUs (AMD EPYC).", "Our DFT code, r²SCAN single point with band energies, 3 runs (8 atoms): from 11 s (100 k-points, bands at 4 k-points) to 20 s (5×5×5 k-mesh, bands at 5 k-points) on 4 vCPUs, summing to 51 s.", "Our DFT code, HSE06 single point with band energies, 2 runs (8 atoms, 75 k-points): 2.1 min (bands at 2 k-points) and 2.1 min (bands at 5 k-points) on 16 vCPUs (AMD EPYC).", "Our DFT code, HSE06 single point (8 atoms, 75 k-points): 81 s on 16 vCPUs (AMD EPYC).", "Our DFT code, r²SCAN DFPT permittivity and Born charges with their ground state (8 atoms, 45 k-points): 13 min on 4 vCPUs (Intel Xeon 6975P-C).", "Our DFT code, r²SCAN DFPT Γ-point phonons with their ground state (8 atoms, 45 k-points): 39 min on 4 vCPUs (AMD EPYC 9R45).", "pydefect, finite-size charge corrections, 12 runs: 2 to 3 s each on 4 vCPUs, summing to 34 s.", "Its runs, timed or not, include those on the perfect crystal, and the semilocal search for the defect's structures."]}}